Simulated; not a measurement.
{"formula": "GeAsS", "space_group": "Pnna", "property": "refractive index and optical absorption", "method": {"name": "r²SCAN+rVV10 by independent particles, moved to HSE06's gap, without excitons, local fields, phonons or spin–orbit coupling", "program": "dft", "known_error": "In our tests on 54 crystals with direct gaps over 1.2 eV, it missed the refractive index measured below the gap by 3% on average, while Abbe numbers were about a quarter too high, and absorption near the edge was often only half the measured."}, "notes": ["Local fields would lower the index and the absorption most for light polarised perpendicular to its layers. In our tests on four layered semiconductors, that index less the one within the layers was 0.2 to 0.6 too high, so a large birefringence may be half the real one, and a small one many times too small or of the wrong sign.", "The onsets share the error of HSE06's gap. In our tests on 150 semiconductors to which it gave 1 to 4 eV, HSE06 missed the measured gap by 0.3 eV on average, and was up to about 1 eV too narrow in ionic ones.", "Coordinates of k are in the reciprocal axes of the conventional cell.", "The remaining notes are on the crystal's structure and ground state.", "The gap in r²SCAN+rVV10 is typically 20 to 30% too narrow, by our tests."], "structure": {"cell": {"a": 4.981, "b": 10.004, "c": 11.635}, "sites": [["Ge", "4c", 0.25, 0, 0.2373], ["Ge", "4d", 0.6909, 0.25, 0.25], ["As", "8e", 0.0814, 0.5897, 0.8751], ["S", "8e", 0.0743, 0.651, 0.3811]], "relaxed_in": "r²SCAN+rVV10", "starting_structure": "a guess, made by putting other elements into another crystal's structure, and relaxing or resizing it with learned potentials"}, "values": {"refractive_index_at_long_wavelengths": 2.84, "electronic_permittivity": 8.07, "refractive_index_at_589_nm": 3.14, "refractive_index_at_589_nm_by_polarisation": {"along a": 3.15, "along b": 3.2, "along c": 3.07}, "birefringence_at_long_wavelengths": 0.121, "birefringence_at_589_nm": 0.133, "abbe_number": 6.5, "onset_of_direct_absorption_at_1_per_μm_eV": 2.78, "onset_above_band_gap_eV": 0.19, "onset_of_direct_absorption_at_10_per_μm_eV": 2.9, "direct_absorption_at_589_nm_per_μm": 0, "efficiency_of_an_ideal_solar_cell_0.5_μm_thick_by_direct_absorption_percent": 6.8}, "ground_state": {"method": "r²SCAN+rVV10", "program": "dft", "energy_above_hull_meV_per_atom": 0, "magnetic_order": "none"}, "notes_on_the_results": {"notes": ["Every transition is moved up by 0.49 eV, which makes the least direct gap 2.77 eV, as in HSE06. The band gap in HSE06 is 2.59 eV, and without phonons nothing is absorbed between the two.", "The transition across r²SCAN+rVV10's least direct gap, at a point near k = (0.29, 0.37, 0.5), is weak: its Kane energy 2|p|²/m is 0.24 eV, as a mean over polarisations (0.00 along a, 0.00 along b and 0.72 along c). The first transition at that point whose mean Kane energy is 1 eV or more lies 0.05 eV higher.", "The polarisations' onsets lie close together: their spread, from where one reaches 1 per μm to where all do, is 0.01 eV.", "Up to 10 eV, the mean ε₂, smoothed, has peaks of 11 at 4.2 eV and 14 at 5.8 eV.", "Sunlight (AM1.5G) offers 5.2 mA/cm² above the band gap of 2.59 eV, of which a film 500 nm thick on a mirror, with no reflection at its front, absorbs 3.2 by direct transitions. With only the radiative loss of a perfect absorber with that gap, a film's efficiency would be 6.8%."]}, "run_times": {"this_property": ["HSE06 single point with band energies (24 atoms, 20 k-points, bands at 5 k-points): 38 s on 32 vCPUs (AMD EPYC).", "r²SCAN+rVV10 single point with independent-particle optics (24 atoms, 36 k-points, 106 empty bands): 17 min on 4 vCPUs (AMD EPYC).", "r²SCAN+rVV10 single point with independent-particle optics (24 atoms, 36 k-points, 1 k-point for the optics, 41 empty bands): 20 s on 16 vCPUs (AMD EPYC).", "Together these used 95 vCPU-minutes."]}}